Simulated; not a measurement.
{"formula": "Sr3NiScO6", "space_group": "C2/c", "property": "thermal expansion", "method": {"name": "the quasi-harmonic approximation to first order (Grüneisen's relation), by finite displacements in r²SCAN+U", "program": "The DFT code for the forces and stresses, with our own scripts for the phonons and their sums", "known_error": "In our test of r²SCAN on 31 insulators without moments, mostly simple and all bonded in three dimensions, the mean coefficient near 300 K was typically 9% from the measured one, and nine in ten were within 20%, while the seven whose axes were compared, all uniaxial, were typically 1 × 10⁻⁶/K off along an axis and 4 at worst, which a crystal that expands more may exceed."}, "notes": ["The phonons are frozen waves at one special wavevector, in a supercell of 88 atoms, with the crystal pulled and pushed by up to 0.8%.", "The modes and the stiffness are kept as at 0 K, so above 300 K a real crystal's coefficient usually rises further than these do.", "The full quasi-harmonic approximation, which lets the crystal soften as it swells, tends to overshoot in insulators. Here the full approximation takes each frequency as a straight line in the strain. In our test on seven cubic crystals, a fifth to a third of its rise over the first-order value came from that simplification.", "The listed modes are at the volume of 0 K, and their Grüneisen parameters are for pressure from all sides. A single mode's is less sure than a group's, above all at a low frequency.", "Left out are defects, melting and other changes of phase, and any anharmonicity beyond the modes' shift with strain.", "The spins are held in their order of 0 K at every temperature, so the change of volume as that order is lost, as in Invar, is left out too, as is their heat capacity.", "Heat's excitation of an ion's low-lying d or f levels isn't calculated, so where such levels are unequally filled the axes can be far off.", "A mean coefficient is over the directions, and at one temperature unless a range is named. The bulk moduli are Reuss's bound. Those at 0 and 300 K are the static lattice's at those temperatures' volumes, so they have only the softening that comes from swelling. The modes are grouped by frequency, and their Grüneisen parameters are weighted by heat capacity. Those, the thermal pressures and any compliances are at the volume of 0 K with zero-point motion, and the mean coefficient is the thermal pressure over three times the modulus there.", "Wavevectors q are in the reciprocal axes of the conventional cell.", "The remaining notes are on the crystal's structure and ground state.", "In our tests on oxides, the gap in r²SCAN with a U missed measured ones by 0.5 eV on average, and was about as often too wide as too narrow.", "r²SCAN+U can choose the wrong magnetic order, or give one to a crystal that really has none.", "With a U, an order of the d orbitals can distort a crystal far more than it really does."], "caution": "Some of these results are doubtful; see the notes after them.", "structure": {"cell": {"a": 8.934, "b": 9.643, "c": 6.787, "beta": 93.99}, "sites": [["Sr", "4e", 0, 0.119, 0.25], ["Sr", "8f", 0.1866, 0.4333, 0.3796], ["Ni", "4c", 0.25, 0.25, 0], ["Sc", "4e", 0, 0.7458, 0.25], ["O", "8f", 0.0664, 0.3448, 0.0384], ["O", "8f", 0.1221, 0.0944, 0.9077], ["O", "8f", 0.2169, 0.3211, 0.7038]], "relaxed_in": "r²SCAN+U (U = 2.4 eV on Ni)", "starting_structure": "a calculated one from the Materials Project"}, "values": {"mean_linear_expansion_at_300_K_1e-6_per_K": 11.7, "expansion_by_axis_at_300_K_1e-6_per_K": {"a": 15.0, "b": 15.3, "c": 5.4}, "principal_expansions_at_300_K_1e-6_per_K": [4.3, 15.3, 15.7], "mean_linear_expansion_by_temperature_1e-6_per_K": {"100 K": 5.8, "200 K": 10.0, "300 K": 11.7, "400 K": 12.5, "500 K": 12.9, "700 K": 13.3, "1000 K": 13.5, "1300 K": null}, "mean_linear_expansion_from_300_to_1000_K_1e-6_per_K": 13.0, "fully_quasi_harmonic_expansion_at_300_K_1e-6_per_K": 12.5, "mean_gruneisen_parameter_at_300_K": 1.62, "mean_frequency_by_third_of_the_modes_cm-1": {"lowest": 146, "middle": 279, "highest": 472}, "gruneisen_parameter_by_third_of_the_modes": {"lowest": 1.9, "middle": 1.6, "highest": 1.1}, "part_of_mean_expansion_by_third_of_the_modes_1e-6_per_K": {"lowest": 5.4, "middle": 4.1, "highest": 2.2}, "thermal_pressure_at_300_K_MPa_per_K": 4.1, "zero_point_swelling_percent_of_volume": 0.78, "volume_at_300_K_Å3_per_atom": 13.45, "density_at_300_K_g_per_cm3": 5.19, "static_bulk_modulus_GPa": 121, "bulk_modulus_at_0_K_GPa": 118, "bulk_modulus_at_300_K_GPa": 115, "heat_capacity_at_constant_pressure_at_300_K_J_per_K_mol_atoms": 21.0, "specific_heat_at_300_K_J_per_g_K": 0.499, "calculated_wavevectors": [{"at": "q = (1, 0, 1/2)", "modes_as_cm-1_and_gruneisen_parameter": [[111, 2.0], [111, 2.0], [112, 1.9], [112, 1.9], [116, 2.3], [116, 2.3], [133, 1.6], [133, 1.6], [138, 1.6], [138, 1.6], [138, 1.5], [138, 1.5], [146, 1.4], [146, 1.4], [164, 1.4], [164, 1.4], [173, 1.62], [173, 1.62], [180, 3.54], [180, 3.54], [192, 2.36], [192, 2.36], [196, 2.26], [196, 2.26], [200, 2.26], [200, 2.26], [214, 1.6], [214, 1.6], [228, 1.91], [228, 1.91], [253, 1.54], [253, 1.54], [285, 1.63], [285, 1.63], [304, 1.63], [304, 1.63], [329, 1.15], [329, 1.15], [341, 1.19], [341, 1.19], [355, 1.41], [355, 1.41], [369, 1.24], [369, 1.24], [380, 1.23], [380, 1.23], [398, 1.25], [398, 1.25], [413, 1.12], [413, 1.12], [413, 1.24], [413, 1.24], [422, 1.18], [422, 1.18], [451, 1.27], [451, 1.27], [510, 1.17], [510, 1.17], [523, 0.99], [523, 0.99], [548, 1.08], [548, 1.08], [566, 1.02], [566, 1.02], [572, 0.99], [572, 0.99]]}]}, "ground_state": {"method": "r²SCAN+U", "program": "dft", "energy_above_hull_meV_per_atom": 0, "magnetic_order": "ferromagnetic"}, "notes_on_the_results": {"notes": ["The wavevectors were chosen by the learned potential PET-OMat, which gives 16.0 × 10⁻⁶/K for the mean coefficient at 300 K, on a structure that the potential relaxed and DFT didn't. DFT's coefficient is far from that, so how much is missed by sampling so few wavevectors isn't known.", "By 1300 K its length in one direction has changed by over 1.7%, beyond which this first-order theory isn't trusted. At face value, and if the crystal stays solid, its mean coefficient is 13.6 × 10⁻⁶/K at 1300 K, which isn't counted as a result.", "The Grüneisen parameter of each group of modes may be off by 0.4 or more.", "No mode at these wavevectors has a negative Grüneisen parameter.", "In so low a symmetry the expansion's principal directions needn't be the cell's axes. That of the lowest coefficient lies at 76° to a, 90° to b and 18° to c, and that of the highest at 14° to a, 90° to b and 72° to c. At the rate that holds at 300 K, β changes by +0.35° for each 1000 K.", "In DFT the crystal has no imaginary mode at the wavevectors that were calculated for these numbers, near the volume that zero-point motion gives it. It is stable throughout the zone in the learned potential PET-OMat, on a structure that the potential relaxed and DFT didn't.", "A separate calculation of its harmonic spectrum, by frozen waves, found no imaginary mode at its own wavevectors.", "The remaining notes are on the crystal's structure and ground state.", "The crystal's relaxation began in space group R-3c with 22 atoms in the primitive cell, and didn't keep that symmetry."]}, "run_times": {"this_property": ["The learned potential PET-OMat, relaxation, and quasi-harmonic phonons in supercells (22-atom unit cell): 2.4 min on 16 vCPUs (AMD EPYC).", "r²SCAN+U single point, 195 runs (spin-polarised): from 39 s (44 atoms, 90 k-points) to 26 min (88 atoms, 60 k-points, 531 eV cutoff) on 16 vCPUs, summing to 32 h.", "r²SCAN+U single point (88 atoms, 60 k-points, spin-polarised, 531 eV cutoff): 11 min on 32 vCPUs (Intel Xeon).", "Together these used 512 vCPU-hours."]}}